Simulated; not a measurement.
{"formula": "NiGeO3", "space_group": "R-3", "property": "effective masses", "method": {"name": "r²SCAN+U without spin–orbit coupling or phonons, as the bare bands' conductivity masses, averaged over each edge's carriers at 300 K", "program": "The DFT code and BoltzTraP2 26.3.1"}, "notes": ["A carrier's mass is the harmonic mean over directions.", "The distance to the next band is the least at one k-point, among the states within 0.1 eV of the edge.", "The moments are held in their order, which a real crystal may have lost at 300 K. Another order, even of nearly the same energy, can halve or double a heavy mass.", "These masses can depend strongly on the U, and with the same U two codes differed by a quarter in one of our tests. Real carriers in such a crystal may hop as small polarons, which are left out.", "The remaining notes are on the crystal's structure and ground state.", "In our tests on oxides of divalent Mn or Ni, the gap in r²SCAN with a U was mostly too narrow, by up to 1.8 eV.", "r²SCAN+U can choose the wrong magnetic order, or give one to a crystal that really has none."], "caution": "Some of these results are doubtful; see the notes after them.", "structure": {"cell": {"a": 4.929, "c": 13.74}, "sites": [["Ni", "6c", 0, 0, 0.1448], ["Ge", "6c", 0, 0, 0.3468], ["O", "18f", 0.0185, 0.3735, 0.9231]], "relaxed_in": "r²SCAN+U (U = 2.4 eV on Ni)", "starting_structure": "a calculated one from the Alexandria database"}, "values": {"electron_mass_mₑ": 0.33, "electron_masses_by_direction_mₑ": {"in the ab plane": 0.32, "along c": 0.34}, "electron_density_of_states_mass_mₑ": 0.32, "effective_density_of_conduction_states_at_300_K_per_cm3": 4.6e+18, "distance_to_the_next_conduction_band_of_its_spin_eV": 0.57, "hole_mass_mₑ": 7.4, "hole_masses_by_direction_mₑ": {"in the ab plane": 5.6, "along c": 21}, "hole_density_of_states_mass_mₑ": 14, "effective_density_of_valence_states_at_300_K_per_cm3": 1.4e+21, "distance_to_the_next_valence_band_of_its_spin_eV": 0.0}, "ground_state": {"method": "r²SCAN+U", "program": "dft", "energy_above_hull_meV_per_atom": 25, "magnetic_order": "antiferromagnetic"}, "notes_on_the_results": {"notes": ["The magnetic cell is twice as large as the crystal's primitive cell. That folds the bands, so the next band can be the same one, brought from another wavevector."], "on_the_method": {"known_error": "We have no test on magnets or on bands as narrow as its holes', whose masses depend strongly on the functional and the U, and whose real carriers often hop as small polarons."}}, "run_times": {"this_property": ["r²SCAN+U single point with band energies, 7 runs (20 atoms, 256 k-points, spin-polarised): from 9 s (bands at 1 k-point) to 84 s (bands at 320 k-points) on 16 vCPUs, summing to 4.5 min.", "BoltzTraP2, band interpolation and Boltzmann transport (20 atoms, 12 bands, 512 irreducible k-points): 46 s on 4 vCPUs (AMD EPYC).", "Together these used 75 vCPU-minutes."]}}